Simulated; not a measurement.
{"formula": "KFeCrS3", "space_group": "P2_1/m", "property": "orbital make-up of the electronic states", "method": {"name": "r²SCAN, with Löwdin's projections of the states", "program": "our DFT code", "known_error": "In our tests on 61 crystals, our DFT code and VASP agreed within 0.05 eV on a centre and 1 point on a share nine times in ten, but another choice of orbitals often changes a share by 10 to 60% of itself, and typically moves a centre by 0.1 eV, or by 0.3 for an early metal's d and 0.7 for a metal's p."}, "notes": ["Our DFT code projects the states on free atoms' orbitals, made orthogonal by Löwdin's method, and our own script averages over energy, so counts and shares are approximate.", "A shell's centre is the mean energy of the middle 80% of its filled states, over all its element's atoms, and its marks are the means around their 10% and 90% points. Its count includes its share of the bonds, so a formally empty shell has one too.", "Energies are from the Fermi level, and states are counted down to −12 eV, or −17 for K 3p, Cr 3d and S 3p. A shell may have gaps between its marks, so its centre is a mean and needn't be a level. Weight in a distant band can pull a mark far out, and the centre too.", "Densities of states are of both spins, and are converged to about 5%, except beside narrow peaks and in dips. Those at the Fermi level are averaged over about 0.1 eV, so beside a steep edge they take in its tail.", "The empty d shell of K isn't projected on, though those of Ca, Sr and Ba are. So the other atoms' figures take in part of that weight, and can read up to about a fifth higher than they would beside one of those three.", "The rest of the states lies in shells that aren't named, such as most elements' outer s, or in no orbital, as between the atoms. Most metals' empty p shells aren't projected on, so their neighbours' counts and shares take in part of that weight.", "The remaining notes are on the crystal's structure and ground state.", "r²SCAN can give a metal moments that are too large, or that the real one lacks, and can choose the wrong order."], "caution": "The crystal's structure or ground state is in some doubt; see the notes after the results.", "structure": {"cell": {"a": 8.231, "b": 3.627, "c": 9.086, "beta": 112.68}, "sites": [["K", "2e", 0.2263, 0.25, 0.2437], ["Fe", "2e", 0.0846, 0.25, 0.5999], ["Cr", "2e", 0.6698, 0.25, 0.1478], ["S", "2e", 0.1293, 0.25, 0.8596], ["S", "2e", 0.5288, 0.25, 0.8649], ["S", "2e", 0.7663, 0.25, 0.4473]], "relaxed_in": "r²SCAN", "starting_structure": "a calculated one from the Alexandria database"}, "values": {"filled_shells": {"K 3p": {"electrons_per_atom": 6.0, "centre_eV": -14.43, "lower_mark_eV": -14.7, "upper_mark_eV": -14.0}, "Fe 3d": {"electrons_per_atom": 6.4, "centre_eV": -3.49, "lower_mark_eV": -5.5, "upper_mark_eV": -1.0}, "Cr 3d": {"electrons_per_atom": 4.7, "centre_eV": -2.76, "lower_mark_eV": -5.8, "upper_mark_eV": -1.4}, "S 3p": {"electrons_per_atom": 4.8, "centre_eV": -3.58, "lower_mark_eV": -5.5, "upper_mark_eV": -1.5}}, "states_at_the_fermi_level_per_eV_per_atom": 0.14, "mean_states_per_eV_per_atom_in_ranges_from_the_fermi_level": {"−1.5 to 0 eV": 0.39, "−0.3 to 0 eV": 0.14, "0 to 0.3 eV": 0.18, "0 to 1.5 eV": 0.33}, "shares_at_the_fermi_level_percent": {"Fe 3d": 68, "S 3p": 18, "Cr 3d": 6, "the rest": 8}, "states_at_the_fermi_level_per_eV_per_atom_of_its_element": {"Fe 3d": 0.59, "Cr 3d": 0.05, "S 3p": 0.052}}, "ground_state": {"method": "r²SCAN", "program": "our DFT code", "energy_above_hull_meV_per_atom": 12, "magnetic_order": "ferrimagnetic", "kind_of_order_is_decided_in_this_method": false}, "notes_on_the_results": {"notes": ["Within 1.5 eV of the Fermi level the density of states, per eV and atom and averaged over about 0.1 eV, is highest (0.99) at −1.35 eV. It stays above half of that from −2.12 to −1.02 eV, which reaches beyond those 1.5 eV. Within 1.5 eV of the Fermi level it is lowest (0.12) at −0.50 eV.", "The remaining notes are on the crystal's structure and ground state.", "The magnetic order is undecided, since the lowest states are too close to rank with confidence.", "The ground state's bands, in r²SCAN, touch or overlap only slightly, and that functional can close a real gap."]}, "run_times": {"this_property": ["Our DFT code, r²SCAN single point with density of states (12 atoms, 250 k-points, 1,296-point k-mesh for the density of states, spin-polarised): 2.2 min on 16 vCPUs (Intel Xeon)."]}}